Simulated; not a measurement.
{"formula": "Sr2InTaO6", "space_group": "P2_1/c", "property": "point defect", "of": {"defect": "O vacancy", "site": ["O", "4e", 0.3327, 0.2264, 0.0375]}, "method": {"name": "DD-RSH-CAM supercell at one k-point, with the atoms held where r²SCAN left them after a search in PBEsol, and corrected for its size", "program": "VASP 6.6.1, with our DFT code for the band gap and the permittivities, and pydefect 0.10.1 for the correction", "known_error": "Seven anion vacancies' levels were 0.2 eV from measured ones on average."}, "notes": ["Charges from +2 to 0 were calculated, in a supercell of 80 atoms whose images lie 11.5 Å apart. There, at one mean-value k-point, away from Γ, VASP relaxed nine defect structures with PBEsol, and then, with r²SCAN, the best at each charge that the defect held. A relaxation stops, often at its first step in the second functional, once it is predicted to gain under 4 meV more in the first or 8 meV in the second, and that gain is counted. One that runs out of steps may have up to 50 meV left. The size correction (after Kumagai and Oba) uses a static permittivity of 20 to 23 by axis. Of three sites it is on the one that is lowest at a charge of +2, by 0.02 and 0.05 eV in PBEsol. Its other charges were started only there, and on another site its levels may differ.", "The remaining notes are on the crystal's structure and ground state.", "In a wide-gap oxide of Ti, V, Nb, Ta, Mo or W, the gap in r²SCAN is typically 0 to 15% below the measured edge of absorption, by our tests."], "caution": "Some of these results are doubtful; see the notes after them.", "structure": {"cell": {"a": 5.735, "b": 5.766, "c": 9.933, "beta": 125.19}, "sites": [["Sr", "4e", 0.2555, 0.0292, 0.7496], ["In", "2a", 0, 0, 0], ["Ta", "2d", 0.5, 0, 0.5], ["O", "4e", 0.1913, 0.0158, 0.2606], ["O", "4e", 0.2623, 0.7064, 0.0352], ["O", "4e", 0.3327, 0.2264, 0.0375]], "relaxed_in": "r²SCAN", "starting_structure": "a measured one from the Crystallography Open Database"}, "values": {"host_band_gap_eV": 7.24, "stable_charges": [2, 1, 0], "further_charges_may_be_stable": true, "transition_levels": [{"charges": "+2/+1", "above_valence_band_eV": 4.06, "below_conduction_band_eV": 3.18}, {"charges": "+1/0", "above_valence_band_eV": 4.17, "below_conduction_band_eV": 3.07}]}, "ground_state": {"method": "r²SCAN", "program": "our DFT code", "energy_above_hull_meV_per_atom": 0, "magnetic_order": "none"}, "notes_on_the_results": {"notes": ["VASP then ran DD-RSH-CAM on three of the defect's structures and on the perfect cell, with the atoms held. Those are the states that were stable in r²SCAN or might become so, and the hybrid hasn't tested any other charge. The valence-band top is the perfect cell's highest level, moved by r²SCAN's step from its k-point to the true top, and the gap of 7.2 eV is DD-RSH-CAM's by our DFT code. These values leave out spin–orbit coupling, which narrows the ground state's gap by 0.03 eV. DD-RSH-CAM's share of exact exchange falls from 100% at short range to 24% at long range, which is the inverse of the crystal's electronic permittivity, and is half way between at 0.3 Å. Where a band edge is made of d levels whose shell isn't full, DD-RSH-CAM's gap can be far too wide: by 1 to 3 eV in the monoxides from MnO to NiO (Liu et al., 2020, J. Phys.: Condens. Matter 32, 015502). In our tests it is 0.7 eV too wide in TiO₂, whose shell is empty, and in LiCoO₂, whose cobalt has no moment, it is 6.5 eV where HSE06 gives 4.2.", "As the Fermi level rises through the gap, the defect's charge goes from +2 to +1, then 0. (+2/+1) lies 4.06 eV above the valence-band top and 3.18 eV below the conduction-band bottom. (+1/0) lies 4.17 eV above the valence-band top and 3.07 eV below the conduction-band bottom. No negative state was found to be stable in the gap.", "Counting from the valence-band top, the study from r²SCAN's energies, in HSE06's gap of 5.8 eV, has (+2/+1) at 3.15 eV; (+1/0) at 3.23 eV. That puts (+2/+1) 2.70 eV and (+1/0) 2.62 eV below HSE06's conduction-band bottom.", "At a charge of +2, its nearest Ta (at first 1.99 Å away) moves about 0.2 Å outwards, and its nearest In (at first 2.16 Å away) moves about 0.15 Å outwards. At a charge of +1, with one unpaired electron and 33% of the atoms' spin on one In, its nearest Ta (at first 1.99 Å away) moves about 0.15 Å outwards, and its nearest In (at first 2.16 Å away) moves about 0.1 Å inwards. At a charge of 0, its nearest Ta (at first 1.99 Å away) moves about 0.05 Å outwards, and its nearest In (at first 2.16 Å away) moves about 0.5 Å inwards.", "At a charge of +1, DD-RSH-CAM leaves a force of 0.7 eV/Å, net of any in the perfect cell, on an atom, so that state might gain up to some tenths of an eV by relaxing.", "No run was made at a negative charge, since the search stops where PBEsol shows no level of the defect's own for more electrons, so such a state isn't ruled out.", "The charge +1 is stable by only 0.06 eV, which is within this method's error, so it may not be stable at all."]}, "run_times": {"this_property": ["Our DFT code, r²SCAN DFPT permittivity and Born charges with their ground state (20 atoms, 36 k-points, further k-points of its own for the field's response): 23 s on 16 vCPUs (AMD EPYC).", "Our DFT code, RPA@r²SCAN dielectric matrix at one q-point with its ground state (20 atoms, 2 k-points, 1,120 empty bands, 150 eV screening cutoff): 17 s on 16 vCPUs (Intel Xeon).", "Our DFT code, DD-RSH-CAM single point (20 atoms, 24 k-points): 57 s on 16 vCPUs (Intel Xeon).", "Our DFT code, DD-RSH-CAM's screened stand-in single point with band energies (20 atoms, 24 k-points, bands at 6 k-points): 3.5 min on 16 vCPUs (Intel Xeon).", "Our DFT code, r²SCAN single point (20 atoms, 36 k-points): 16 s on 4 vCPUs (Intel Xeon).", "Our DFT code, HSE06 single point with band energies (20 atoms, 24 k-points, bands at 6 k-points): 62 s on 16 vCPUs (AMD EPYC).", "Our DFT code, r²SCAN single point with band energies (20 atoms, 64 k-points, bands at 4 k-points): 21 s on 4 vCPUs (Intel Xeon).", "Our DFT code, r²SCAN DFPT Γ-point phonons, permittivity and Born charges with their ground state (20 atoms, 36 k-points, further k-points of its own for the field's response): 56 s on 16 vCPUs (AMD EPYC).", "pydefect, finite-size charge corrections, 10 runs: 2 to 3 s each on 4 vCPUs, summing to 22 s.", "Its runs, timed or not, include those on the perfect crystal, and the semilocal search for the defect's structures."]}}